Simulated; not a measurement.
{"formula": "Ni4RhAl5", "space_group": "P4/mmm", "property": "plasma frequency and Fermi velocity", "method": {"name": "r²SCAN", "program": "The DFT code and BoltzTraP2 26.3.1", "known_error": "In our tests on 28 metals, its plasma frequencies missed the measured ones by 13% in the median and were mostly too high, most of all in the magnets Fe and FeSn, at 1.7 and 2.6 times the measured."}, "notes": ["BoltzTraP2 interpolated the bands from 2760 irreducible k-points. The sums over the Fermi surface are at 300 K, without spin–orbit coupling. The plasma frequency is Drude's, unscreened. All electrons are taken to have one mean free path λ, which isn't calculated. Correlations that make electrons heavier are left out."], "values": {"plasma_frequency_eV": 5.78, "rms_fermi_velocity_1e5_m_per_s": 6.41, "resistivity_times_mean_free_path_1e-16_ohm_m2": 9.77, "lowest_plasma_frequency_eV": 5.39, "highest_plasma_frequency_eV": 5.96, "resistivity_times_mean_free_path_along_best_axis_1e-16_ohm_m2": 9.35, "resistivity_times_mean_free_path_along_worst_axis_1e-16_ohm_m2": 10.7}, "structure": {"cell": {"a": 2.892, "c": 14.414}, "sites": [["Ni", "2g", 0, 0, 0.2052], ["Ni", "2g", 0, 0, 0.4016], ["Rh", "1a", 0, 0, 0], ["Al", "1d", 0.5, 0.5, 0.5], ["Al", "2h", 0.5, 0.5, 0.1073], ["Al", "2h", 0.5, 0.5, 0.3037]], "relaxed_in": "r²SCAN", "starting_structure": "a calculated one from the Alexandria database"}, "ground_state": {"method": "r²SCAN", "program": "dft", "energy_above_hull_meV_per_atom": 11, "magnetic_order": "none"}, "notes_on_the_results": {"notes": ["The plasma frequency is 5.96 eV in the ab plane and 5.39 along c, with a root mean square of 5.78. On their own k-mesh, these sums have 0.38 states per eV and atom at the Fermi level.", "The resistivity times λ is 9.35 × 10⁻¹⁶ Ω m² in the ab plane and 10.7 along c, with a harmonic mean of 9.77."]}, "run_times": {"this_property": ["r²SCAN single point with band energies (10 atoms, 392 k-points, bands at 77 k-points): 13 s on 4 vCPUs (AMD EPYC).", "r²SCAN single point with band energies, 10 runs (10 atoms, 392 k-points): from 6 s (bands at 180 k-points) to 17 s (bands at 920 k-points) on 16 vCPUs (AMD EPYC), summing to 2.1 min.", "BoltzTraP2, band interpolation and Boltzmann transport, 5 runs (10 atoms, 7 bands): from 9 s (429 irreducible k-points) to 71 s (2,760 irreducible k-points) on 4 vCPUs (AMD EPYC), summing to 2.0 min.", "Together these used 42 vCPU-minutes."]}}